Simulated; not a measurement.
{"series": "Y in the voids of amorphous equal alloys of Ta", "what_changes": "the other metal", "about": "These values are gathered from the members' own records, and the series may have further members that aren't given here. A pair of members is compared in the methods that have both. The methods disagree on it if two put it in opposite orders, each by more than any stated margin, and it's otherwise too close to tell if one is within that margin. Signs are counted likewise. A percentage is null where the mean size is within the margin. Agreement between methods doesn't show that they're right.", "quantities": [{"quantity": "the mean solution energy of an extra atom that was put into a void, against its element, in eV", "methods_and_checks": ["Plane-wave PAW DFT, on paths that a learned potential proposed, in cells of 100 to 120 atoms that learned potentials quenched. The other methods are single points on them, and PBEsol's and RPBE's are scaled to their own volumes. This missed its check. In 16 scored cases in glasses of metals alone, the main method's mean barrier was on average 48% from the measured activation energy of diffusion (Hahn et al., 1987; Dörner and Mehrer, 1991; Sharma et al., 1994; Faupel et al., 2003; Rigoni et al., 2024), and too low in all, where our mark was 20%. So these single hops' barriers and rates shouldn't be taken for those of long-range diffusion. Changes between guests in one glass were off by a mean of 0.18 eV, or 65% of their measured size, and 8 of the 8 over 0.3 eV had the right sign. Ag's mean barrier in CuZr was 32% over a doubtful measurement that we had set aside beforehand. No solution energy was checked. Sites differ, so in nitrides and carbides a case's mean solution energy has a standard error of about 0.24 eV (34% of its typical size), and its mean barrier one of 0.23 eV (18%). In other hosts those are 0.16 eV (26%) and 0.18 eV (16%)."], "members": [{"member": "amorphous Co₅₀Ta₅₀"}, {"member": "amorphous Ni₅₀Ta₅₀", "note": "In 2 of 6 places it took a host atom's site. Its record has doubts on 1 of 6 places.", "r²SCAN": 1.73, "PBEsol": 1.55, "RPBE": 1.49}, {"member": "amorphous Cu₅₀Ta₅₀", "note": "In 6 of 6 places it took a host atom's site. Its record has doubts on 2 of 6 places.", "r²SCAN": 0.89, "PBEsol": 0.81, "RPBE": 0.75}, {"member": "amorphous Ru₅₀Ta₅₀", "note": "In 4 of 6 places it took a host atom's site.", "r²SCAN": 0.98, "PBEsol": 0.84, "RPBE": 0.92}]}, {"quantity": "the mean barrier of the lowest single hop that was found from where it came to rest, in eV", "methods_and_checks": ["Plane-wave PAW DFT, on paths that a learned potential proposed, in cells of 100 to 120 atoms that learned potentials quenched. The other methods are single points on them, and PBEsol's and RPBE's are scaled to their own volumes. This missed its check. In 16 scored cases in glasses of metals alone, the main method's mean barrier was on average 48% from the measured activation energy of diffusion (Hahn et al., 1987; Dörner and Mehrer, 1991; Sharma et al., 1994; Faupel et al., 2003; Rigoni et al., 2024), and too low in all, where our mark was 20%. So these single hops' barriers and rates shouldn't be taken for those of long-range diffusion. Changes between guests in one glass were off by a mean of 0.18 eV, or 65% of their measured size, and 8 of the 8 over 0.3 eV had the right sign. Ag's mean barrier in CuZr was 32% over a doubtful measurement that we had set aside beforehand. No solution energy was checked. Sites differ, so in nitrides and carbides a case's mean solution energy has a standard error of about 0.24 eV (34% of its typical size), and its mean barrier one of 0.23 eV (18%). In other hosts those are 0.16 eV (26%) and 0.18 eV (16%)."], "members": [{"member": "amorphous Co₅₀Ta₅₀"}, {"member": "amorphous Ni₅₀Ta₅₀", "note": "In 2 of 6 places it took a host atom's site. Its record has doubts on 1 of 6 places.", "r²SCAN": 1.91, "PBEsol": 1.89, "RPBE": 1.79}, {"member": "amorphous Cu₅₀Ta₅₀", "note": "In 6 of 6 places it took a host atom's site. Its record has doubts on 2 of 6 places.", "r²SCAN": 1.8, "PBEsol": 1.77, "RPBE": 1.65}, {"member": "amorphous Ru₅₀Ta₅₀", "note": "In 4 of 6 places it took a host atom's site.", "r²SCAN": 2.01, "PBEsol": 2.01, "RPBE": 1.82}]}, {"quantity": "the mean energy at that hop's top, against the guest's element, in eV", "methods_and_checks": ["Plane-wave PAW DFT, on paths that a learned potential proposed, in cells of 100 to 120 atoms that learned potentials quenched. The other methods are single points on them, and PBEsol's and RPBE's are scaled to their own volumes. This missed its check. In 16 scored cases in glasses of metals alone, the main method's mean barrier was on average 48% from the measured activation energy of diffusion (Hahn et al., 1987; Dörner and Mehrer, 1991; Sharma et al., 1994; Faupel et al., 2003; Rigoni et al., 2024), and too low in all, where our mark was 20%. So these single hops' barriers and rates shouldn't be taken for those of long-range diffusion. Changes between guests in one glass were off by a mean of 0.18 eV, or 65% of their measured size, and 8 of the 8 over 0.3 eV had the right sign. Ag's mean barrier in CuZr was 32% over a doubtful measurement that we had set aside beforehand. No solution energy was checked. Sites differ, so in nitrides and carbides a case's mean solution energy has a standard error of about 0.24 eV (34% of its typical size), and its mean barrier one of 0.23 eV (18%). In other hosts those are 0.16 eV (26%) and 0.18 eV (16%)."], "members": [{"member": "amorphous Co₅₀Ta₅₀"}, {"member": "amorphous Ni₅₀Ta₅₀", "note": "In 2 of 6 places it took a host atom's site. Its record has doubts on 1 of 6 places.", "r²SCAN": 3.63, "PBEsol": 3.44, "RPBE": 3.28}, {"member": "amorphous Cu₅₀Ta₅₀", "note": "In 6 of 6 places it took a host atom's site. Its record has doubts on 2 of 6 places.", "r²SCAN": 2.69, "PBEsol": 2.58, "RPBE": 2.4}, {"member": "amorphous Ru₅₀Ta₅₀", "note": "In 4 of 6 places it took a host atom's site.", "r²SCAN": 2.99, "PBEsol": 2.84, "RPBE": 2.73}]}]}